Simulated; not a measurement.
{"formula": "Sr2ScWO6", "space_group": "R-3", "property": "magnetic ground state among collinear orders", "method": {"name": "r²SCAN+U (U = 3 eV on W)", "program": "dft", "known_error": "On oxides and halides with a U in our tests, it told rightly whether a magnet has a net moment or is an antiferromagnet in 158 of 184, missed measured ordered moments by 0.3 μB on average, and gave an order to 10 of 11 that really have none. Its competing phases and elements may have used one too. Put on one zero, their energies agreed within 0.13 meV per atom in nine of ten, but about one magnetic run in fifty ended in another state."}, "notes": ["The moments are spins alone, and a site's is that within a sphere whose radius is about 0.4 of its atom's shortest bond. That holds only a third to three quarters of a 4d or 5d ion's spin.", "The values with spin–orbit coupling rest on a further run, with no atom moved and the spins started along c. All the others leave it out.", "The gap in r²SCAN+U may be too narrow, but a U on Mo or W can also open a gap in a crystal that is really a metal.", "The magnetic orders were compared without spin–orbit coupling, which is strong on W, and can change which is lowest.", "A U can give moments to a compound with one d electron that really has none, as it does the metal SrVO₃, and VO₂, whose ions really pair.", "With a U, an order of the d orbitals can distort a crystal far more than it really does."], "caution": "Some of these results are doubtful; see the notes after them.", "values": {"magnetic_order": "antiferromagnetic", "kind_of_order_is_decided_in_this_method": true, "net_moment_μB_per_formula_unit": 0.0, "site_moments_μB": {"W": [0.43, -0.43]}, "with_spin_orbit": {"sizes_of_spin_moments_μB": {"W": 0.4}}, "without_it_on_the_same_k_points": {"sizes_of_spin_moments_μB": {"W": 0.43}}, "list_of_orders": [{"order": "the ground state's order (spins opposed in 1/3 of the W–W pairs at 5.62 Å)", "energy_meV_per_magnetic_atom": -2.1}, {"order": "parallel spins", "energy_meV_per_magnetic_atom": 0}, {"order": "spins opposed in all of the W–W pairs at 5.62 Å", "energy_meV_per_magnetic_atom": 0.2}, {"order": "spins opposed in 2/3 of the W–W pairs at 5.62 Å", "energy_meV_per_magnetic_atom": 0.8}]}, "structure": {"cell": {"a": 5.735, "c": 13.625}, "sites": [["Sr", "6c", 0, 0, 0.251], ["Sc", "3a", 0, 0, 0], ["W", "3b", 0, 0, 0.5], ["O", "18f", 0.0079, 0.4502, 0.2467]], "relaxed_in": "r²SCAN+U (U = 3 eV on W)", "starting_structure": "a calculated one, made by putting other elements into a structure from the Materials Project or the Crystallography Open Database and relaxing it with the learned potential PET-OMat"}, "ground_state": {"method": "r²SCAN+U", "program": "dft", "energy_above_hull_meV_per_atom": 0}, "notes_on_the_results": {"notes": ["By their coarse meshes of k-points, the list's energies can be several meV off.", "The crystal's relaxation began in space group I4/m with 10 atoms in the primitive cell, and didn't keep that symmetry.", "The lowest calculated mixture of competing phases rests on the fitted energy of W, with which that metal's compounds are usually off by 0.1 eV for each of its atoms, and seldom by over 0.3. Alloys and other metal-rich compounds of W are left out in r²SCAN+U, and one of them might lower the mixture.", "Spins are opposed in 1/3 of the W–W pairs at 5.62 Å and in 2/3 at 5.73 Å. The spins form alternating (101) layers, 4.7 Å apart.", "This is the lowest state found from five collinear starts. The list's distances and energies, per W, are from rougher runs with fewer k-points, on the structure relaxed from parallel spins. With the full k-points, and relaxed only where that promised a gain, this state lies 2.1 meV per W below parallel spins. Relaxing this order promised next to no gain, so its structure is the one to which the parallel start relaxed. The list leaves out the state without moments, which lies at +516.", "The electrons with a U may settle in several states, and this is the lowest that a search found in this cell. The orbitals with a U have less symmetry than the starting structure, and the atoms were free to follow. A run that starts from free atoms' orbitals, with high parallel spins, ends instead in a metal. That lies 19 meV per atom above the lowest state that a search of the orbitals finds, with both on a starting guess that a learned potential had relaxed and DFT hadn't."]}}